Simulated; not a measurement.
{"formula": "Y2SiO5", "space_group": "Pnma", "property": "orbital make-up of the electronic states", "method": {"name": "r²SCAN, with Löwdin's projections of the states", "program": "our DFT code", "known_error": "In our tests on 61 crystals, our DFT code and VASP agreed within 0.05 eV on a centre and 1 point on a share nine times in ten, but another choice of orbitals often changes a share by 10 to 60% of itself, and typically moves a centre by 0.1 eV, or by 0.3 for an early metal's d and 0.7 for a metal's p."}, "notes": ["Our DFT code projects the states on free atoms' orbitals, made orthogonal by Löwdin's method, and our own script averages over energy, so counts and shares are approximate.", "A shell's centre is the mean energy of the middle 80% of its filled states, over all its element's atoms, and its marks are the means around their 10% and 90% points. Its count includes its share of the bonds, so a formally empty shell has one too.", "What a shell has below the lowest energy that is counted, as in the 2s bands of N, O and F, is left out, so its count can be short.", "Energies are from the valence-band top, and states are counted down to −12 eV. A shell may have gaps between its marks, so its centre is a mean and needn't be a level. Weight in a distant band can pull a mark far out, and the centre too.", "The shares of the highest filled and the lowest empty state are means over any states that are degenerate with them. Those within 0.3 eV can differ, since a flatter band nearby can outweigh that state.", "The rest of the states lies in shells that aren't named, such as most elements' outer s, or in no orbital, as between the atoms. At the lowest empty state it is so large that the named shells are a poor description. Most metals' empty p shells aren't projected on, so their neighbours' counts and shares take in part of that weight.", "The d shell of Y is wide enough to take in part of the neighbours' states, so its weight in the filled states can be too high.", "The remaining notes are on the crystal's structure and ground state.", "The gap in r²SCAN is typically 20 to 30% too narrow, by our tests."], "caution": "The crystal's structure or ground state is in some doubt; see the notes after the results.", "values": {"filled_shells": {"Y 4d": {"electrons_per_atom": 1.1, "centre_eV": -3.02, "lower_mark_eV": -5.1, "upper_mark_eV": -1.3}, "Si 3p": {"electrons_per_atom": 0.9, "centre_eV": -4.73, "lower_mark_eV": -6.5, "upper_mark_eV": -2.9}, "O 2p": {"electrons_per_atom": 5.0, "centre_eV": -2.62, "lower_mark_eV": -5.2, "upper_mark_eV": -0.9}}, "shares_within_0.3_eV_of_the_valence_band_top_percent": {"O 2p": 93, "Y 4d": 5, "the rest": 1}, "shares_within_0.3_eV_of_the_conduction_band_bottom_percent": {"Y 4d": 70, "O 2p": 15, "Si 3p": 2, "the rest": 12}, "shares_of_the_highest_filled_state_percent": {"O 2p": 94, "Y 4d": 5, "the rest": 1}, "shares_of_the_lowest_empty_state_percent": {"Y 4d": 12, "O 2p": 4, "Si 3p": 1, "the rest": 84}}, "structure": {"cell": {"a": 10.12, "b": 3.651, "c": 10.704}, "sites": [["Y", "4c", 0.0999, 0.25, 0.214], ["Y", "4c", 0.1395, 0.25, 0.5527], ["Si", "4c", 0.1827, 0.25, 0.8719], ["O", "4c", 0.0249, 0.25, 0.8436], ["O", "4c", 0.2228, 0.25, 0.0247], ["O", "4c", 0.2662, 0.25, 0.7342], ["O", "4c", 0.2772, 0.25, 0.3744], ["O", "4c", 0.4902, 0.25, 0.1055]], "relaxed_in": "r²SCAN", "starting_structure": "a calculated one from the Alexandria database"}, "ground_state": {"method": "r²SCAN", "program": "our DFT code", "energy_above_hull_meV_per_atom": 80, "magnetic_order": "none"}, "notes_on_the_results": {"notes": ["The remaining notes are on the crystal's structure and ground state.", "The crystal lies 80 meV per atom above another structure of this formula, a measured one (COD 1542007) in space group C2/c."]}, "run_times": {"this_property": ["Our DFT code, r²SCAN single point with density of states (32 atoms, 63 k-points, 540-point k-mesh for the density of states): 51 s on 16 vCPUs (AMD EPYC)."]}}